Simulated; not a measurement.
{"material": "amorphous SiO₂/largely crystalline HfO₂ with an oxide layer of 75% Pm and 25% W", "family": "dipole layers between amorphous silica and largely crystalline hafnia", "design": {"dopant": "W", "codopant": "Pm", "share": 75}, "added_cations_1e14_per_cm2": {"Pm": 5.44, "W": 1.81}, "method": "Learned potentials made this structure. NEP89 quenched the two films, and PET-MAD relaxed them, and then, with every mass set to 25 u, melted the middle of the stack at 5000 K, held it at 3200 K for 4.5 ps, cooled it to 1400 K in 9 ps and then to 100 K, and relaxed it. r²SCAN in our DFT code at 500 eV (PAW, Γ point, dipole correction) then relaxed it for up to 12 steps, towards 0.12 eV/Å. Atoms tagged 0 stayed where the potentials put them, and those tagged 2 moved as one body. The undoped stacks' and crystalline oxides' values were calculated beforehand in our DFT code, with the same PAW files. A threshold shift is the vacuum step of a blank, which is the same stack with a layer of HfO₂, less this stack's. The learned potential is poor for open 4f shells, so it melted La in place of Pm, and only the DFT relaxation tells the two apart. There Pm is trivalent, with its 4f electrons held in the core, so their levels are left out of the gap.", "check_against_measurements": "This method missed its check: for six elements, differences between mean shifts were 0.32 V off, where 0.25 was allowed and predicting no change gives 0.44. That supports a large change's direction, and not its size. The other quantities are unchecked. No measured shift was compared for Pm. No measured shift was compared for W.", "limits": "There is no silicon channel, gate metal or fixed charge, and the layer was put at the interface by hand. The potentials have no explicit long-range electrostatics. PET-MAD's energies favour large dipoles more than r²SCAN's do, so it probably exaggerates differences between layers. The slab's free faces can set its gap. The melt's height is fixed by an assumed volume for each oxide, which the added thickness mostly repeats.", "note": "This is one small glass. Its step scatters from glass to glass by 0.6 to 1.2 V, depending on the layer, so only the mean of many is a prediction. A state's shares are as our DFT code divides it among the atoms, and another division would give other shares.", "caution": "Some of these results are doubtful; see the notes after them.", "zero_of_the_shifts": "The blank only adds HfO₂ to HfO₂, which should shift nothing, yet its vacuum step lies 0.26 ± 0.05 V from that of the stack with no layer, for an unknown cause. So the zero of these shifts is unsure by about that much, and those from the blank were mostly more negative than the measured ones.", "threshold_shift_of_all_cells_V": {"mean": -0.418, "standard_error": 0.075, "cells": 128, "mean_from_the_stack_with_no_layer": -0.153}, "r2SCAN": {"vacuum_step_hafnia_less_silica_eV": -1.131, "slab_gap_eV": 3.219, "highest_filled_state_shares": {"O": 0.94, "Si": 0.0, "Hf": 0.05, "W": 0.0, "Pm": 0.01}, "lowest_empty_state_shares": {"O": 0.38, "Si": 0.0, "Hf": 0.03, "W": 0.53, "Pm": 0.05}, "threshold_shift_V": -0.099, "largest_force_left_eV_per_angstrom": 0.795, "dopants": {"Pm": {"effective_coordination_number": 4.9, "oxygen_bond_angstrom": 2.335, "share_of_its_oxygens_on_Si": 0.24, "share_of_its_oxygens_on_Hf": 0.52}, "W": {"effective_coordination_number": 4.32, "oxygen_bond_angstrom": 1.817, "share_of_its_oxygens_on_Si": 0.11, "share_of_its_oxygens_on_Hf": 0.33}}, "Si_O_Si_bridges": 46, "oxygens_on_one_Si": 4, "O_O_bonds": 0}, "structure_from_the_learned_potentials": {"cell_angstrom": [10.5, 10.5, 30.0], "elements": "O Si O O Si Si O O O O O Si O Si O Si O O Si O O O O Si Si O Si O Si O Si O O O Si Si O O Si O O O Si O Si O Si Si Si O O O Si Si O O O Si O O O O O O O Si O O O O O O O O O Hf Hf O O O O O O O O Hf O O O O O O O Hf O O O O O O Hf Hf O O O O Hf O Hf Hf O O O Hf Hf O O O O Hf O O O Hf O Hf O O O Hf Hf Hf O Hf O Hf O Hf Hf Hf Hf O O Hf O O O O O O O O O W Pm O O Pm O Pm Pm Pm O O Pm O W", "tags": "10000011001001100010110110111100101010111001000100110000111000100000101021221112222212211222121221111221111112211112122111212222222222111122111111111111111111111111111", "positions_angstrom": [[8.399, 9.333, 9.722], [5.124, 1.172, 6.307], [5.323, 3.706, 8.645], [8.865, 1.651, 6.01], [7.66, 2.62, 6.529], [10.136, 1.412, 6.98], [7.805, 1.13, 12.526], [3.685, 0.642, 10.439], [8.237, 4.099, 6.277], [4.528, 6.225, 8.651], [1.164, 8.61, 13.202], [8.641, 9.618, 8.137], [7.549, 8.554, 5.286], [3.528, 1.246, 11.958], [2.476, 0.32, 12.752], [0.167, 6.698, 8.671], [8.772, 8.165, 7.435], [3.753, 8.69, 9.112], [2.87, 10.02, 9.548], [9.89, 0.076, 7.859], [9.565, 4.24, 10.086], [5.059, 1.229, 12.578], [0.75, 8.021, 7.875], [7.972, 6.564, 12.965], [1.258, 9.822, 12.186], [2.434, 0.303, 8.171], [7.235, 8.677, 10.65], [7.779, 7.741, 11.842], [2.175, 3.7, 10.897], [3.268, 4.432, 10.015], [5.025, 7.752, 8.696], [9.002, 6.321, 5.467], [6.295, 1.851, 10.366], [10.246, 2.674, 8.009], [9.427, 1.461, 12.103], [6.013, 2.256, 8.842], [10.295, 0.086, 12.235], [3.163, 4.462, 7.248], [10.166, 2.802, 9.623], [1.133, 4.841, 11.551], [6.38, 9.851, 11.367], [3.552, 1.296, 5.927], [1.809, 5.321, 6.946], [7.952, 1.602, 17.506], [9.44, 5.14, 6.495], [1.423, 5.681, 8.499], [2.34, 0.419, 6.561], [10.135, 5.388, 11.047], [8.935, 7.883, 5.827], [7.305, 10.165, 7.413], [1.672, 9.565, 10.579], [4.489, 1.562, 16.648], [4.047, 4.688, 8.64], [1.264, 8.144, 6.326], [5.156, 1.198, 7.945], [0.493, 4.634, 6.225], [6.225, 7.815, 9.758], [6.403, 0.94, 11.687], [9.336, 1.714, 10.469], [9.471, 5.82, 7.973], [0.996, 1.225, 6.155], [10.416, 8.448, 5.422], [9.204, 5.612, 12.36], [2.024, 6.709, 6.079], [6.22, 2.295, 5.817], [6.49, 9.203, 6.364], [7.465, 2.416, 8.133], [5.609, 8.139, 7.22], [10.299, 6.796, 10.243], [2.268, 9.375, 6.039], [1.23, 2.709, 10.059], [5.518, 10.246, 5.63], [4.5, 5.056, 24.664], [5.555, 6.578, 18.851], [6.984, 10.304, 22.897], [8.459, 3.305, 24.284], [9.827, 6.93, 20.528], [5.798, 8.498, 21.075], [8.654, 8.661, 20.005], [1.735, 3.302, 22.898], [4.502, 8.554, 24.661], [6.982, 3.306, 22.901], [9.707, 3.313, 22.696], [4.503, 1.555, 24.662], [1.046, 6.921, 19.329], [5.87, 5.056, 23.191], [4.46, 10.307, 22.704], [8.176, 6.196, 19.778], [2.983, 0.248, 19.526], [1.735, 6.802, 22.9], [2.06, 1.55, 24.712], [9.754, 1.557, 24.65], [5.348, 1.616, 20.963], [0.621, 5.052, 23.183], [8.317, 1.231, 20.412], [7.314, 8.556, 24.712], [2.059, 5.049, 24.713], [0.37, 1.532, 21.062], [5.449, 3.367, 18.867], [3.1, 8.516, 21.052], [1.505, 1.515, 19.146], [0.624, 8.551, 23.181], [4.456, 6.807, 22.706], [5.667, 5.079, 21.03], [7.842, 3.517, 19.731], [0.384, 10.272, 19.028], [6.814, 1.734, 19.061], [3.178, 5.384, 20.289], [6.777, 5.05, 18.948], [0.625, 1.551, 23.18], [7.315, 1.554, 24.711], [5.901, 10.419, 18.968], [4.778, 7.215, 15.111], [9.638, 10.235, 20.613], [4.375, 3.523, 20.588], [2.06, 8.553, 24.712], [2.559, 3.035, 19.938], [6.984, 6.804, 22.902], [1.737, 10.302, 22.895], [1.544, 4.845, 19.157], [0.345, 6.319, 15.473], [4.042, 8.503, 18.919], [9.753, 5.057, 24.657], [9.525, 3.106, 20.606], [9.755, 8.553, 24.652], [8.46, 6.803, 24.285], [4.455, 3.31, 22.706], [9.707, 6.806, 22.696], [7.313, 5.054, 24.714], [3.205, 3.301, 24.29], [8.461, 10.303, 24.282], [5.872, 1.554, 23.19], [9.71, 10.305, 22.696], [3.207, 10.301, 24.288], [0.443, 8.637, 21.11], [3.229, 3.039, 16.398], [2.054, 8.96, 17.238], [4.417, 6.996, 20.504], [3.207, 6.801, 24.29], [5.873, 8.555, 23.19], [4.583, 10.064, 20.548], [0.114, 4.954, 20.941], [0.117, 3.082, 18.933], [1.96, 8.764, 19.297], [2.497, 4.524, 17.515], [9.364, 4.244, 15.563], [2.013, 3.004, 14.9], [1.718, 1.724, 17.214], [6.422, 9.268, 16.329], [9.116, 7.728, 16.848], [8.415, 7.267, 14.321], [2.966, 2.788, 11.976], [9.581, 10.454, 15.394], [9.344, 5.878, 16.557], [7.721, 9.528, 14.661], [7.553, 5.555, 17.127], [6.553, 5.751, 13.221], [0.74, 4.481, 14.015], [9.994, 2.648, 12.985], [9.85, 2.026, 16.425], [4.239, 9.925, 16.948], [7.101, 8.274, 18.332], [3.496, 5.584, 13.299], [4.708, 4.371, 15.458], [0.613, 8.63, 15.5], [10.188, 5.356, 17.986], [4.926, 5.702, 14.277]]}, "structure_after_r2SCAN": {"cell_angstrom": [10.5, 10.5, 30.0], "elements": "O Si O O Si Si O O O O O Si O Si O Si O O Si O O O O Si Si O Si O Si O Si O O O Si Si O O Si O O O Si O Si O Si Si Si O O O Si Si O O O Si O O O O O O O Si O O O O O O O O O Hf Hf O O O O O O O O Hf O O O O O O O Hf O O O O O O Hf Hf O O O O Hf O Hf Hf O O O Hf Hf O O O O Hf O O O Hf O Hf O O O Hf Hf Hf O Hf O Hf O Hf Hf Hf Hf O O Hf O O O O O O O O O W Pm O O Pm O Pm Pm Pm O O Pm O W", "tags": "10000011001001100010110110111100101010111001000100110000111000100000101021221112222212211222121221111221111112211112122111212222222222111122111111111111111111111111111", "positions_angstrom": [[8.423, 9.37, 9.712], [5.124, 1.172, 6.307], [5.323, 3.706, 8.645], [8.865, 1.651, 6.01], [7.66, 2.62, 6.529], [10.136, 1.412, 6.98], [7.947, 1.175, 12.474], [3.73, 0.651, 10.408], [8.237, 4.099, 6.277], [4.528, 6.225, 8.651], [1.497, 8.502, 13.22], [8.641, 9.618, 8.137], [7.549, 8.554, 5.286], [3.603, 1.224, 11.936], [2.523, 0.34, 12.716], [0.167, 6.698, 8.671], [8.772, 8.165, 7.435], [3.753, 8.69, 9.112], [2.883, 10.019, 9.552], [9.89, 0.076, 7.859], [9.683, 4.199, 10.172], [5.132, 1.258, 12.543], [0.75, 8.021, 7.875], [8.251, 6.717, 12.947], [1.379, 9.733, 12.242], [2.434, 0.303, 8.171], [7.276, 8.674, 10.63], [7.912, 7.61, 11.618], [2.245, 3.689, 10.852], [3.351, 4.457, 10.047], [5.025, 7.752, 8.696], [9.002, 6.321, 5.467], [6.347, 1.834, 10.356], [10.246, 2.674, 8.009], [9.584, 1.349, 12.056], [6.013, 2.256, 8.842], [10.347, -0.082, 12.357], [3.163, 4.462, 7.248], [10.266, 2.783, 9.625], [1.268, 4.796, 11.601], [6.478, 9.843, 11.415], [3.552, 1.296, 5.927], [1.809, 5.321, 6.946], [9.178, 0.966, 17.434], [9.44, 5.14, 6.495], [1.423, 5.681, 8.499], [2.34, 0.419, 6.561], [10.265, 5.366, 11.134], [8.935, 7.883, 5.827], [7.305, 10.165, 7.413], [1.703, 9.568, 10.598], [5.508, 0.74, 16.063], [4.047, 4.688, 8.64], [1.264, 8.144, 6.326], [5.156, 1.198, 7.945], [0.493, 4.634, 6.225], [6.222, 7.875, 9.734], [6.507, 0.934, 11.699], [9.533, 1.594, 10.428], [9.471, 5.82, 7.973], [0.996, 1.225, 6.155], [10.416, 8.448, 5.422], [9.389, 5.614, 12.456], [2.024, 6.709, 6.079], [6.22, 2.295, 5.817], [6.49, 9.203, 6.364], [7.465, 2.416, 8.133], [5.609, 8.139, 7.22], [10.381, 6.748, 10.259], [2.268, 9.375, 6.039], [1.358, 2.718, 9.95], [5.518, 10.246, 5.63], [5.863, 4.36, 24.679], [6.983, 5.948, 18.944], [8.348, 9.608, 22.911], [9.823, 2.609, 24.298], [11.185, 6.224, 20.553], [7.121, 7.83, 21.068], [10.02, 7.94, 19.992], [3.098, 2.606, 22.912], [5.866, 7.858, 24.675], [8.345, 2.61, 22.916], [11.07, 2.617, 22.711], [5.866, 0.858, 24.676], [2.391, 6.184, 19.358], [7.233, 4.36, 23.206], [5.823, 9.611, 22.718], [9.599, 5.417, 19.786], [4.425, -0.453, 19.31], [3.098, 6.105, 22.914], [3.423, 0.854, 24.726], [11.118, 0.861, 24.664], [6.685, 0.91, 21.006], [1.984, 4.356, 23.197], [9.703, 0.507, 20.382], [8.677, 7.86, 24.727], [3.422, 4.353, 24.727], [1.738, 0.834, 21.079], [6.791, 2.633, 18.892], [4.438, 7.897, 21.032], [2.89, 0.808, 19.188], [1.988, 7.855, 23.195], [5.819, 6.111, 22.72], [7.025, 4.367, 21.04], [9.172, 2.79, 19.81], [1.756, 9.597, 19.086], [8.18, 1.018, 19.08], [4.566, 4.668, 20.257], [8.108, 4.341, 19.045], [1.988, 0.855, 23.194], [8.678, 0.858, 24.726], [7.234, 9.709, 19.01], [5.082, 6.785, 15.427], [10.994, 9.506, 20.636], [5.716, 2.815, 20.607], [3.423, 7.857, 24.726], [3.867, 2.321, 20.053], [8.347, 6.108, 22.916], [3.1, 9.606, 22.909], [2.914, 4.121, 19.163], [1.081, 5.757, 15.114], [5.268, 7.669, 18.852], [11.116, 4.361, 24.672], [10.888, 2.4, 20.626], [11.118, 7.857, 24.667], [9.824, 6.107, 24.299], [5.818, 2.614, 22.721], [11.071, 6.11, 22.71], [8.676, 4.358, 24.729], [4.568, 2.605, 24.305], [9.824, 9.607, 24.296], [7.235, 0.858, 23.204], [11.074, 9.609, 22.71], [4.57, 9.605, 24.302], [1.804, 7.929, 21.127], [4.27, 2.268, 16.145], [3.176, 8.256, 17.181], [5.73, 6.328, 20.499], [4.57, 6.105, 24.305], [7.236, 7.859, 23.204], [5.904, 9.393, 20.567], [1.491, 4.226, 20.949], [1.431, 2.352, 18.913], [3.243, 8.026, 19.224], [3.877, 3.631, 17.573], [10.538, 3.488, 15.686], [2.656, 2.373, 14.999], [3.005, 0.977, 17.242], [7.517, 8.668, 16.558], [10.345, 7.017, 16.989], [8.782, 7.673, 14.115], [2.982, 2.768, 11.976], [10.832, 9.933, 15.696], [10.567, 5.172, 16.607], [8.707, 9.717, 15.043], [8.828, 4.827, 17.185], [6.877, 5.839, 13.322], [1.445, 3.812, 13.862], [10.331, 2.509, 12.836], [11.294, 1.482, 16.609], [5.362, 9.201, 17.027], [8.379, 7.634, 18.391], [3.847, 5.247, 13.459], [5.475, 3.881, 15.238], [1.569, 8.041, 15.513], [11.697, 4.65, 17.829], [5.334, 5.434, 14.353]]}, "notes_on_the_results": {"known_limit": "Where our DFT code holds a lanthanide's 4f shell in the core, it uses pslibrary's PAW files with an added f projector. That projector was set by agreement with VASP, so a repeat in VASP isn't wholly independent. "}, "run_times": ["melt and quench of 2 cells with the learned potential PET-MAD, 64 runs (167 atoms): 3,200 to 5,192 s each on 4 vCPUs (AMD EPYC, Intel Xeon).", "r²SCAN relaxation in our DFT code, 128 runs (167 atoms): 168 to 844 s each on 16 vCPUs (AMD EPYC, Intel Xeon).", "HSE06 single point in our DFT code, 4 runs (167 atoms): 476 to 1,114 s each on 16 vCPUs (AMD EPYC, Intel Xeon)."]}